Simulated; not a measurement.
{"formula": "Sr5Ge2N6", "space_group": "C2/c", "property": "band gap under pressure", "method": {"name": "r²SCAN, from cells of slightly less and more volume with the shape and atoms relaxed, at 0 K", "program": "dft", "known_error": "In our tests of r²SCAN on nine mostly stiff crystals without moments, the gap's dE/d ln V was on average 1.0 eV from the measured one and its dE/dP 7 meV per GPa, though a soft crystal's error per GPa can be many times that."}, "notes": ["The remaining notes are on the crystal's structure and ground state.", "The gap in r²SCAN is typically 20 to 30% too narrow, by our tests."], "values": {"gap_slope_with_pressure_meV_per_GPa": 51.3, "gap_slope_with_log_volume_eV": -4.13, "least_direct_gap_slope_with_log_volume_eV": -4.45, "hydrostatic_bulk_modulus_GPa": 80.5}, "structure": {"cell": {"a": 10.381, "b": 6.556, "c": 13.561, "beta": 100.17}, "sites": [["Sr", "4e", 0, 0.1215, 0.25], ["Sr", "8f", 0.0581, 0.2344, 0.9968], ["Sr", "8f", 0.1553, 0.4122, 0.7155], ["Ge", "8f", 0.223, 0.3746, 0.4239], ["N", "8f", 0.0564, 0.4613, 0.373], ["N", "8f", 0.1484, 0.0435, 0.6483], ["N", "8f", 0.2169, 0.0744, 0.4364]], "relaxed_in": "r²SCAN", "starting_structure": "a calculated one from the Materials Project"}, "ground_state": {"method": "r²SCAN", "program": "dft", "energy_above_hull_meV_per_atom": 0, "band_gap_eV": 1.86, "magnetic_order": "none"}, "notes_on_the_results": {"notes": ["With 2% less and more volume (steps of 0.02 in ln V), and the shape and atoms relaxed, the pressure changes by +1.69 and −1.53 GPa, which is a bulk modulus of 80.5 GPa. Each 1% of volume changes a by 0.24%, b by 0.52% and c by 0.21%, and the angles too.", "The r²SCAN gap changes by +84 meV when squeezed and by −81 meV when stretched, so dE/d ln V is −4.13 eV and dE/dP is 51.3 meV per GPa.", "The least direct gap changes by +90 meV when squeezed and by −88 meV when stretched, so its dE/d ln V is −4.45 eV and its dE/dP is 55.3 meV per GPa."]}, "run_times": {"this_property": ["r²SCAN relaxation in a fixed cell, 7 runs (26 atoms, 100 k-points): from 16 s (1 step) to 39 s (5 steps) on 16 vCPUs (AMD EPYC), summing to 3.8 min.", "r²SCAN single point with band energies, 3 runs (26 atoms, 24 k-points, bands at 32 k-points): 13 to 15 s each on 16 vCPUs (AMD EPYC), summing to 43 s.", "Together these used 72 vCPU-minutes."]}}